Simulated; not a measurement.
{"material": "amorphous SiO₂/largely crystalline HfO₂ with an oxide layer of 75% Mg and 25% Ge", "family": "dipole layers between amorphous silica and largely crystalline hafnia", "design": {"dopant": "Ge", "codopant": "Mg", "share": 75}, "added_cations_1e14_per_cm2": {"Ge": 1.81, "Mg": 5.44}, "method": "Learned potentials made this structure. NEP89 quenched the two films, and PET-MAD relaxed them, and then, with every mass set to 25 u, melted the middle of the stack at 5000 K, held it at 3200 K for 4.5 ps, cooled it to 1400 K in 9 ps and then to 100 K, and relaxed it. r²SCAN at 500 eV (PAW, Γ point, dipole correction) then relaxed it for up to 12 steps, towards 0.12 eV/Å. Atoms tagged 0 stayed where the potentials put them, and those tagged 2 moved as one body. The undoped stacks' and crystalline oxides' values were calculated beforehand in the DFT code, with the same PAW files. A threshold shift is the vacuum step of a blank, which is the same stack with a layer of HfO₂, less this stack's.", "check_against_measurements": "This method missed its check: for six elements, differences between mean shifts were 0.32 V off, where 0.25 was allowed and predicting no change gives 0.44. That supports a large change's direction, and not its size. The other quantities are unchecked. No measured shift was compared for Ge.", "limits": "There is no silicon channel, gate metal or fixed charge, and the layer was put at the interface by hand. The potentials have no explicit long-range electrostatics. PET-MAD's energies favour large dipoles more than r²SCAN's do, so it probably exaggerates differences between layers. The slab's free faces can set its gap. The melt's height is fixed by an assumed volume for each oxide, which the added thickness mostly repeats.", "note": "This is one small glass. Its step scatters from glass to glass by 0.6 to 1.2 V, depending on the layer, so only the mean of many is a prediction. A state's shares are as the DFT code divides it among the atoms, and another division would give other shares.", "zero_of_the_shifts": "The blank only adds HfO₂ to HfO₂, which should shift nothing, yet its vacuum step lies 0.26 ± 0.05 V from that of the stack with no layer, for an unknown cause. So the zero of these shifts is unsure by about that much, and those from the blank were mostly more negative than the measured ones.", "threshold_shift_of_all_cells_V": {"mean": -0.305, "standard_error": 0.086, "cells": 127, "mean_from_the_stack_with_no_layer": -0.042}, "r2SCAN": {"vacuum_step_hafnia_less_silica_eV": -2.857, "slab_gap_eV": 2.698, "highest_filled_state_shares": {"Si": 0.04, "O": 0.94, "Hf": 0.0, "Mg": 0.01, "Ge": 0.0}, "lowest_empty_state_shares": {"Si": 0.0, "O": 0.43, "Hf": 0.5, "Mg": 0.0, "Ge": 0.06}, "threshold_shift_V": 1.383, "largest_force_left_eV_per_angstrom": 0.053, "dopants": {"Ge": {"effective_coordination_number": 4.38, "oxygen_bond_angstrom": 1.795, "share_of_its_oxygens_on_Si": 0.33, "share_of_its_oxygens_on_Hf": 0.78}, "Mg": {"effective_coordination_number": 4.05, "oxygen_bond_angstrom": 2.005, "share_of_its_oxygens_on_Si": 0.59, "share_of_its_oxygens_on_Hf": 0.64}}, "Si_O_Si_bridges": 37, "oxygens_on_one_Si": 22, "O_O_bonds": 0}, "structure_from_the_learned_potentials": {"cell_angstrom": [10.5, 10.5, 28.0], "elements": "Si Si O O O O O Si O O Si O O O Si O O O Si O O Si Si O O O O Si O O O O Si O Si O Si O Si O O O O O Si O Si Si Si O O Si Si O O O O O O Si O O O O O Si O Si Si O Si O O O O Hf O Hf Hf Hf O O O O O O Hf Hf Hf O O O Hf Hf Hf O O O O O Hf O O O O Hf Hf O O Hf O Hf O O O Hf Hf O O O Hf Hf O O Hf O Hf Hf O Hf O Hf O O O O O O O O O O O O O O O O O Mg Mg O O Ge Mg O Mg Mg O O Ge Mg", "tags": "000111010100000011001001000110110001111011011111100000000101101100010110222122122112112112122112112122221111222212121212121111222122111111112222111111111111111111", "positions_angstrom": [[7.484, 8.54, 6.023], [7.099, 0.85, 6.011], [1.597, 6.34, 5.68], [5.188, 4.555, 14.465], [5.694, 4.22, 11.995], [8.011, 0.526, 11.773], [4.735, 9.194, 8.689], [3.808, 0.914, 11.834], [6.748, 2.186, 5.145], [10.288, 1.538, 13.415], [2.865, 2.581, 6.148], [6.34, 3.605, 7.255], [8.898, 7.745, 6.069], [1.711, 3.65, 5.711], [1.023, 4.974, 6.322], [5.766, 0.5, 6.911], [1.142, 6.483, 10.328], [8.657, 3.468, 13.474], [5.43, 6.338, 5.786], [4.28, 2.982, 5.508], [9.993, 2.76, 11.245], [6.027, 9.98, 8.161], [9.657, 0.68, 7.841], [5.368, 8.14, 13.785], [5.428, 6.012, 7.401], [2.886, 7.628, 7.637], [1.308, 4.886, 7.924], [5.766, 3.764, 10.45], [9.979, 4.636, 9.562], [9.919, 5.189, 6.13], [6.703, 0.074, 9.49], [5.428, 0.641, 11.79], [6.574, 5.019, 8.038], [10.076, 2.051, 8.636], [5.82, 3.424, 5.714], [1.653, 3.14, 9.896], [6.726, 0.897, 10.861], [2.213, 7.422, 12.394], [1.56, 7.991, 11.012], [6.456, 7.503, 5.356], [3.365, 1.26, 10.275], [0.631, 4.294, 13.262], [7.07, 8.876, 7.571], [2.616, 8.695, 10.034], [10.109, 3.072, 12.82], [6.511, 4.92, 9.625], [6.379, 7.91, 14.944], [4.12, 4.44, 15.684], [1.414, 8.114, 15.609], [3.097, 2.569, 7.747], [2.08, 8.963, 5.551], [1.762, 10.338, 6.382], [2.645, 7.499, 6.032], [8.332, 1.097, 7.031], [2.472, 10.2, 7.825], [7.482, 9.965, 5.211], [10.321, 6.966, 8.081], [3.74, 2.335, 12.755], [4.007, 6.961, 5.343], [0.486, 5.801, 9.016], [1.433, 7.498, 17.169], [2.395, 1.121, 5.627], [9.47, 10.091, 8.955], [4.292, 3.604, 9.807], [0.201, 0.15, 6.711], [9.241, 6.435, 6.96], [7.943, 5.784, 7.651], [0.034, 3.108, 9.756], [3.154, 8.936, 8.559], [0.23, 8.755, 11.352], [3.084, 2.606, 9.379], [5.884, 4.93, 5.058], [5.531, 4.119, 20.925], [5.534, 7.62, 20.918], [8.059, 0.626, 21.119], [0.028, 7.497, 18.746], [8.056, 7.624, 21.116], [4.275, 0.619, 22.502], [2.706, 2.07, 17.409], [9.524, 4.122, 22.514], [2.805, 7.616, 21.109], [7.155, 6.402, 15.025], [4.223, 5.738, 19.357], [0.284, 0.632, 20.921], [1.516, 4.401, 17.379], [1.534, 6.001, 19.31], [4.276, 4.117, 22.508], [7.864, 1.922, 17.47], [0.113, 0.832, 15.282], [5.565, 2.371, 22.882], [7.792, 8.82, 15.107], [0.28, 4.12, 20.931], [9.525, 7.623, 22.503], [7.508, 4.36, 14.947], [0.154, 4.186, 18.872], [3.125, 2.365, 22.937], [0.942, 9.34, 19.272], [6.768, 2.483, 19.217], [0.316, 9.374, 22.865], [2.831, 5.417, 15.508], [1.693, 9.37, 21.398], [0.283, 7.618, 20.92], [2.809, 0.622, 21.112], [3.126, 9.367, 22.923], [9.533, 5.742, 18.842], [0.157, 0.648, 18.838], [5.613, 4.204, 18.742], [7.074, 3.684, 16.774], [8.375, 5.878, 22.936], [9.528, 0.623, 22.506], [5.536, 0.63, 20.923], [1.689, 2.37, 21.411], [9.552, 2.588, 18.394], [5.564, 9.37, 22.87], [1.491, 2.3, 19.226], [6.941, 5.872, 21.408], [0.891, 4.576, 15.353], [8.056, 4.123, 21.128], [3.976, 7.864, 18.189], [3.126, 5.872, 22.934], [9.19, 7.238, 14.98], [6.943, 9.374, 21.406], [9.258, 6.873, 13.173], [6.517, 8.816, 19.058], [7.514, 9.235, 17.335], [4.169, 2.846, 18.619], [4.274, 7.617, 22.498], [1.688, 5.867, 21.41], [8.378, 9.373, 22.934], [2.938, 6.081, 17.828], [0.315, 5.874, 22.882], [6.941, 2.373, 21.413], [3.716, 0.43, 17.674], [8.746, 1.322, 15.628], [6.483, 2.442, 14.15], [8.858, 0.097, 18.179], [6.668, 6.014, 19.203], [4.727, 5.115, 17.038], [6.472, 0.51, 17.316], [3.716, 2.911, 15.858], [8.377, 2.372, 22.942], [5.564, 5.871, 22.874], [0.317, 2.369, 22.885], [2.805, 4.118, 21.125], [9.405, 5.105, 15.576], [6.699, 2.452, 10.394], [0.806, 6.785, 14.825], [3.058, 10.257, 12.564], [1.098, 0.677, 17.085], [3.532, 8.566, 13.347], [5.197, 1.035, 18.859], [1.016, 2.624, 15.522], [5.817, 8.305, 16.439], [5.389, 7.305, 19.133], [9.39, 9.912, 10.791], [9.129, 7.979, 17.372], [4.082, 9.253, 16.785], [8.066, 1.422, 13.586], [2.878, 8.668, 15.304], [0.214, 9.185, 15.268], [5.169, 3.157, 13.28], [0.557, 6.321, 12.698]]}, "structure_after_r2SCAN": {"cell_angstrom": [10.5, 10.5, 28.0], "elements": "Si Si O O O O O Si O O Si O O O Si O O O Si O O Si Si O O O O Si O O O O Si O Si O Si O Si O O O O O Si O Si Si Si O O Si Si O O O O O O Si O O O O O Si O Si Si O Si O O O O Hf O Hf Hf Hf O O O O O O Hf Hf Hf O O O Hf Hf Hf O O O O O Hf O O O O Hf Hf O O Hf O Hf O O O Hf Hf O O O Hf Hf O O Hf O Hf Hf O Hf O Hf O O O O O O O O O O O O O O O O O Mg Mg O O Ge Mg O Mg Mg O O Ge Mg", "tags": "000111010100000011001001000110110001111011011111100000000101101100010110222122122112112112122112112122221111222212121212121111222122111111112222111111111111111111", "positions_angstrom": [[7.484, 8.54, 6.023], [7.099, 0.85, 6.011], [1.597, 6.34, 5.68], [5.008, 4.302, 14.479], [5.629, 4.177, 12.013], [7.928, 0.384, 11.774], [4.735, 9.194, 8.689], [3.723, 0.811, 11.778], [6.748, 2.186, 5.145], [10.182, 1.258, 13.352], [2.865, 2.581, 6.148], [6.34, 3.605, 7.255], [8.898, 7.745, 6.069], [1.711, 3.65, 5.711], [1.023, 4.974, 6.322], [5.766, 0.5, 6.911], [1.083, 6.442, 10.342], [8.578, 3.187, 13.465], [5.43, 6.338, 5.786], [4.28, 2.982, 5.508], [9.946, 2.616, 11.198], [6.027, 9.98, 8.161], [9.657, 0.68, 7.841], [5.22, 7.868, 13.735], [5.428, 6.012, 7.401], [2.886, 7.628, 7.637], [1.308, 4.886, 7.924], [5.765, 3.73, 10.458], [9.974, 4.604, 9.586], [9.919, 5.189, 6.13], [6.698, 0.098, 9.466], [5.352, 0.588, 11.743], [6.574, 5.019, 8.038], [10.076, 2.051, 8.636], [5.82, 3.424, 5.714], [1.652, 3.129, 9.92], [6.68, 0.855, 10.859], [2.125, 7.315, 12.389], [1.511, 7.949, 11.015], [6.456, 7.503, 5.356], [3.282, 1.165, 10.226], [0.563, 3.985, 13.258], [7.07, 8.876, 7.571], [2.581, 8.64, 10.027], [10.014, 2.803, 12.781], [6.495, 4.889, 9.628], [6.219, 7.56, 14.879], [3.94, 4.074, 15.672], [1.252, 7.748, 15.562], [3.097, 2.569, 7.747], [2.08, 8.963, 5.551], [1.762, 10.338, 6.382], [2.645, 7.499, 6.032], [8.332, 1.097, 7.031], [2.472, 10.2, 7.825], [7.482, 9.965, 5.211], [10.321, 6.966, 8.081], [3.614, 2.24, 12.678], [4.007, 6.961, 5.343], [0.459, 5.776, 9.007], [1.231, 7.113, 17.121], [2.395, 1.121, 5.627], [9.461, 10.088, 8.949], [4.3, 3.503, 9.832], [0.201, 0.15, 6.711], [9.241, 6.435, 6.96], [7.943, 5.784, 7.651], [0.037, 3.079, 9.756], [3.154, 8.936, 8.559], [0.204, 8.749, 11.37], [3.063, 2.556, 9.373], [5.884, 4.93, 5.058], [5.221, 3.683, 20.88], [5.223, 7.183, 20.873], [7.748, 0.189, 21.074], [-0.201, 7.078, 18.686], [7.745, 7.188, 21.071], [3.964, 0.183, 22.457], [2.431, 1.698, 17.314], [9.214, 3.685, 22.469], [2.494, 7.18, 21.064], [7.022, 6.073, 14.899], [3.962, 5.334, 19.335], [-0.026, 0.196, 20.876], [1.3, 3.986, 17.357], [1.278, 5.581, 19.27], [3.966, 3.681, 22.463], [7.615, 1.516, 17.404], [-0.052, 0.465, 15.188], [5.254, 1.935, 22.837], [7.617, 8.476, 15.087], [-0.03, 3.683, 20.886], [9.214, 7.186, 22.458], [7.366, 4.054, 14.917], [-0.103, 3.768, 18.818], [2.815, 1.929, 22.892], [0.677, 8.919, 19.241], [6.489, 2.045, 19.158], [0.006, 8.938, 22.82], [2.64, 5.048, 15.526], [1.382, 8.934, 21.353], [-0.028, 7.182, 20.875], [2.498, 0.186, 21.067], [2.815, 8.931, 22.878], [9.294, 5.325, 18.768], [-0.098, 0.232, 18.776], [5.349, 3.778, 18.712], [6.912, 3.307, 16.71], [8.064, 5.441, 22.891], [9.218, 0.187, 22.461], [5.225, 0.193, 20.878], [1.378, 1.933, 21.366], [9.294, 2.178, 18.347], [5.254, 8.934, 22.825], [1.223, 1.872, 19.184], [6.63, 5.436, 21.362], [0.718, 4.225, 15.311], [7.746, 3.686, 21.083], [3.752, 7.464, 18.136], [2.816, 5.436, 22.889], [9.061, 6.917, 14.868], [6.633, 8.938, 21.361], [9.207, 6.58, 13.072], [6.268, 8.387, 19.016], [7.294, 8.825, 17.29], [3.886, 2.459, 18.564], [3.963, 7.18, 22.452], [1.378, 5.43, 21.365], [8.067, 8.936, 22.889], [2.701, 5.67, 17.801], [0.004, 5.438, 22.837], [6.63, 1.937, 21.368], [3.453, 0.055, 17.578], [8.588, 0.961, 15.572], [6.355, 2.256, 14.058], [8.584, -0.291, 18.157], [6.413, 5.582, 19.179], [4.529, 4.726, 17.037], [6.222, 0.094, 17.227], [3.55, 2.544, 15.829], [8.066, 1.936, 22.896], [5.254, 5.434, 22.829], [0.006, 1.933, 22.84], [2.494, 3.682, 21.08], [9.256, 4.792, 15.542], [6.721, 2.43, 10.482], [0.68, 6.418, 14.77], [3.017, 10.143, 12.545], [0.83, 0.266, 17.03], [3.427, 8.426, 13.321], [4.922, 0.646, 18.767], [0.889, 2.234, 15.521], [5.63, 7.859, 16.388], [5.146, 6.883, 19.08], [9.378, 9.906, 10.777], [8.923, 7.61, 17.342], [3.912, 8.868, 16.741], [7.925, 1.19, 13.572], [2.696, 8.348, 15.269], [0.028, 8.796, 15.21], [5.056, 3.025, 13.191], [0.545, 6.082, 12.602]]}, "run_times": ["melt and quench of 2 cells with the learned potential PET-MAD, 64 runs (162 atoms): 1,965 to 5,062 s each on 4 vCPUs (AMD EPYC, Intel Xeon).", "r²SCAN relaxation, 128 runs (162 atoms): 95 to 1,274 s each on 16 vCPUs (AMD EPYC, Intel Xeon).", "HSE06 single point, 3 runs (162 atoms): 422 to 584 s each on 16 vCPUs (AMD EPYC)."]}